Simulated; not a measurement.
{"material": "amorphous Si₇₂Y₂₈ oxynitride with 52% N", "nominal_atomic_percent": {"N": 31.0, "O": 28.62, "Si": 29.08, "Y": 11.31}, "how_its_cells_were_made": "The learned potential PET-MAD-S 1.6 cooled 6 melts of about 102 atoms (starting temperature 3900 to 4200 K) at 85 to 92 K/ps, with its pressure corrected to DFT's, to 45% of their starting temperature, and then to 300 K in a few ps. VASP, in r²SCAN+rVV10 without spin, then relaxed each glass's atoms and volume at 0 K. Springs kept the hot anions from pairing. So fast a quench leaves more disorder than a real glass has, and the composition may really crystallise or unmix.", "cell": "Number 6 of 6. One cell's values scatter about the glass's.", "atoms_in_the_cell": {"N": 32, "O": 30, "Si": 30, "Y": 12}, "structure": {"method": "A learned potential's quench, last relaxed in r²SCAN+rVV10 by our DFT code.", "cubic_cell_side_angstrom": 10.845, "positions_angstrom": {"N": [[8.32, 8.83, 4.22], [2.88, 0.44, 7.48], [1.41, 8.96, 7.58], [6.47, 6.94, 3.17], [10.64, 7.1, 8.75], [5.1, 10.72, 10.5], [2.05, 7.7, 0.84], [7.51, 0.64, 5.24], [9.68, 5.43, 6.64], [3.69, 8.81, 4.7], [6.03, 6.64, 8.46], [8.94, 5.98, 3.76], [1.01, 2.79, 0.5], [10.64, 10.25, 4.16], [0.17, 10.79, 0.42], [3.68, 0.55, 3.67], [9.84, 10.12, 8.79], [3.01, 0.6, 0.73], [6.84, 9.1, 9.03], [3.1, 5.45, 0.34], [10.84, 7.38, 4.42], [8.42, 5.42, 8.74], [5.96, 10.08, 3.3], [4.3, 8.92, 7.67], [0.84, 1.55, 9.02], [0.13, 0.6, 6.68], [4.56, 8.09, 10.46], [7.41, 7.03, 6.01], [9.73, 8.06, 1.64], [6.6, 4.55, 6.75], [0.4, 5.72, 1.91], [0.28, 4.34, 9.15]], "O": [[5.06, 4.15, 3.14], [1.5, 1.61, 4.88], [4.04, 9.23, 1.85], [7.32, 0.94, 9.55], [5.56, 2.06, 1.17], [6.23, 4.04, 9.37], [8.75, 3.69, 1.5], [4.02, 2.5, 9.87], [8.7, 3.0, 7.3], [7.36, 3.09, 3.98], [2.6, 9.62, 9.8], [9.56, 1.93, 10.04], [9.8, 8.96, 6.46], [2.0, 2.97, 7.03], [4.76, 6.8, 6.07], [2.88, 5.81, 2.95], [8.22, 1.12, 2.63], [4.18, 4.05, 7.6], [1.57, 6.34, 6.72], [1.09, 1.23, 2.52], [0.41, 4.66, 4.45], [6.07, 9.43, 5.89], [7.61, 10.13, 0.66], [3.2, 4.69, 5.13], [9.85, 2.02, 4.49], [6.87, 6.02, 0.28], [6.0, 1.97, 7.56], [4.25, 2.44, 5.49], [2.73, 3.07, 3.07], [2.56, 6.85, 9.01]], "Si": [[0.07, 0.82, 4.98], [2.36, 1.51, 3.52], [1.41, 1.14, 0.88], [2.84, 9.74, 8.17], [7.03, 9.96, 4.59], [10.21, 5.72, 5.02], [7.66, 7.16, 4.31], [10.5, 0.5, 9.75], [3.17, 7.05, 10.55], [6.9, 5.55, 9.59], [8.25, 1.76, 4.15], [9.97, 8.85, 4.79], [5.75, 3.53, 7.87], [3.35, 3.51, 6.27], [10.16, 5.49, 8.44], [6.15, 6.21, 6.74], [3.74, 9.81, 0.24], [4.42, 1.41, 0.11], [1.32, 7.28, 7.99], [10.81, 9.88, 7.41], [4.27, 9.83, 3.4], [0.12, 2.89, 9.9], [10.19, 6.83, 2.68], [1.98, 6.1, 1.49], [5.39, 8.21, 8.93], [8.29, 4.54, 7.15], [6.74, 10.39, 10.12], [4.69, 8.46, 6.0], [1.51, 1.43, 7.48], [3.54, 4.42, 3.51]], "Y": [[8.19, 1.06, 7.56], [7.09, 4.95, 2.43], [8.42, 7.83, 7.93], [9.46, 10.17, 2.13], [4.78, 0.55, 6.44], [10.73, 3.61, 2.49], [5.48, 1.9, 3.36], [6.24, 8.31, 1.52], [0.23, 8.41, 10.73], [2.67, 4.09, 9.55], [7.76, 2.02, 0.62], [2.28, 6.92, 4.84]]}}, "density": {"method": "The volume that VASP's r²SCAN+rVV10 gave after the learned potential's quench.", "known_error": "It was 4% from the measured density (root mean square) in 45 oxide glasses and dense films.", "g_per_cm3": 3.69}, "thermal_conductivity": {"method": "Calculated by the harmonic theory of Allen and Feldman, in r²SCAN+rVV10 without spin, by our plane-wave PAW DFT code. That relaxed the cell's atoms again at its volume, to 0.003 eV/Å, and found its force constants by perturbation theory, at 500 eV and Γ. They were interpolated to 4×4×4 wavevectors, with the long-ranged forces of the Born charges. A mode's diffusivity sums its couplings to the others by the heat flux, and we gave that sum's delta function a Gaussian's standard deviation of 1.4 meV, which is four spacings of the lower half of the modes. The modes have Bose–Einstein statistics, and the structure is frozen at every temperature. Anharmonicity, the long free paths of sound waves, any electrons' heat and a film's interfaces are left out.", "known_error": "It usually reads low, and it failed its check on films. For about 55 bulk oxide glasses at room temperature, it gave a median 0.8 of the measured value, and 0.65 to 1.1 for eight in ten. About a quarter of those were measured as diffusivities, which we multiplied by our own heat capacities. For 19 oxide and nitride films the median was 0.8 too, but that range was 0.5 to 1.6, and it predicted the changes between one laboratory's films no better than assuming none. In–Zn and In–Ga–Zn oxides read 0.45 to 0.75, and no oxide of Hf or Zr could be checked. Other temperatures are nearly unchecked, and the cold values can be much lower still, as Si₃N₄'s was at 100 K.", "at_300_k_w_per_m_k": 0.885, "along_x_y_and_z_at_300_k_w_per_m_k": [0.877, 0.878, 0.898], "by_temperature_w_per_m_k": {"100 K": 0.406, "150 K": 0.582, "200 K": 0.713, "250 K": 0.81, "300 K": 0.885, "400 K": 0.986, "500 K": 1.05, "600 K": 1.09}}, "dielectric_response": {"method": "Perturbation theory in r²SCAN+rVV10 by our DFT code, on a shifted 2×2×2 mesh, with the ions' part from the harmonic modes at Γ. One soft mode can dominate that part in a cell.", "known_error": "These weren't themselves checked against measurements. In 356 oxide cells both constants were a median 2% above those of a method in VASP, whose static constant erred by about 25% against measured oxides. That one was 1.6 to 1.8 times too high for five of nine films with much La or Zr, and only 0.4 to 0.6 of the four highest measured constants, those of Nb₂O₅, SrTa₂O₆, LaLuO₃ and a bismuth borate.", "electronic_dielectric_constant": 3.79, "static_dielectric_constant": 13.0, "mean_born_charges_e": {"N": -2.44, "O": -2.09, "Si": 3.21, "Y": 3.7}}, "run_times": ["r²SCAN+rVV10 relaxation, perturbation theory with a field and Allen–Feldman sums in our DFT code (104 atoms): 558 s on 16 vCPUs (AMD EPYC)."]}